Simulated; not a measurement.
{"formula": "LiAgCu2O2", "space_group": "Ibam", "property": "electric field gradients and quadrupole couplings", "method": {"name": "r²SCAN", "program": "dft", "known_error": "In our tests on 74 crystals, 83 quadrupole couplings of various elements lay typically 10% from the measured ones, and within 25% four times in five, though small ones can be far off."}, "notes": ["The gradients are for atoms at rest. Vzz is the tensor's principal value of largest size. A coupling is the size of eQVzz/h, for the isotope's tabulated quadrupole moment Q (Stone, IAEA, INDC(NDS)-0833, 2021).", "The remaining notes are on the crystal's structure and ground state.", "r²SCAN binds monovalent Cu in oxides too weakly against divalent Cu and the metal, by about 0.1 eV for each Cu atom in our test against measurement. So it makes Cu₂O unstable against CuO and Cu, though the real one is stable.", "r²SCAN puts Cu's and Ag's filled d levels too high, so such a compound's gap is typically 0.8 to 1.5 eV too narrow, and can close."], "structure": {"cell": {"a": 6.04, "b": 8.94, "c": 5.358}, "sites": [["Li", "4a", 0, 0, 0.25], ["Ag", "4d", 0.5, 0, 0], ["Cu", "8e", 0.25, 0.25, 0.25], ["O", "8j", 0.1759, 0.1168, 0]], "relaxed_in": "r²SCAN", "starting_structure": "a calculated one from the Open Quantum Materials Database"}, "values": {"sites": {"Li": {"Vzz_1e21_V_per_m2": -0.135, "asymmetry": 0.15, "isotope": "7Li", "quadrupole_coupling_size_MHz": 0.131, "highest_NQR_line_MHz": 0.066}, "Ag": {"Vzz_1e21_V_per_m2": -12.8, "asymmetry": 0.08}, "Cu": {"Vzz_1e21_V_per_m2": -7.73, "asymmetry": 0.35, "Vzz_axis": "towards a neighbouring O", "isotope": "63Cu", "quadrupole_coupling_size_MHz": 41.1, "highest_NQR_line_MHz": 21.0}, "O": {"Vzz_1e21_V_per_m2": -0.92, "asymmetry": 0.44, "isotope": "17O", "quadrupole_coupling_size_MHz": 0.567, "highest_NQR_line_MHz": 0.164}}}, "ground_state": {"method": "r²SCAN", "program": "dft", "energy_above_hull_meV_per_atom": 78, "magnetic_order": "none"}, "notes_on_the_results": {"notes": ["By Löwdin's projections, Cu's d orbitals hold 9.64 electrons, and dxy + dx²−y² − (dxz + dyz)/2 − dz² is +0.31, with z along the axis of Vzz. These counts move charge from anions to cations, so they compare only between sites with like neighbours, and to about 0.03 electron. A positive imbalance makes Vzz more positive, but uneven p orbitals, which aren't counted, often outweigh it."]}, "run_times": {"this_property": ["r²SCAN single point with electric field gradients (12 atoms, 288 k-points): 19 s on 4 vCPUs (Intel Xeon).", "r²SCAN single point (12 atoms, 288 k-points): 26 s on 4 vCPUs (Intel Xeon).", "Together these used 3.0 vCPU-minutes."]}}